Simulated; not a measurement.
{"formula": "LiAgPuO4", "space_group": "Imma", "property": "magnetic ground state among collinear orders", "method": {"name": "r²SCAN", "program": "dft", "known_error": "On compounds of Ce, Yb and the actinides in our tests, it told rightly whether a magnet has a net moment or is an antiferromagnet in 29 of 41, and gave moments to 30 of 43 that have no magnetic order."}, "notes": ["The moments are spins alone, and a site's is that within a sphere whose radius is about 0.4 of its atom's shortest bond.", "A label such as O1 counts that element's sites, in the structure's order.", "The values with spin–orbit coupling rest on a further run, with no atom moved and the spins started along c. All the others leave it out. A small change in an actinide's spin doesn't show that the coupling matters little.", "A partly filled 5f shell has several states in r²SCAN, and a calculation can end in one that is up to 0.1 eV per atom above the lowest, with another gap and another ranking of the magnetic orders.", "The moments on plutonium are the spins alone, without the orbital moment, which opposes the spin and is usually as large or larger. The real moments on plutonium, and their order, may be quite different, or they may vanish.", "r²SCAN puts the filled 5f levels of plutonium too high and the empty ones too low, so the real gap may be much wider than r²SCAN's, as it was by 1.5 to 2 eV in our tests of three dioxides."], "caution": "Some of these results are doubtful; see the notes after them.", "structure": {"cell": {"a": 6.79, "b": 7.015, "c": 7.972}, "sites": [["Li", "4c", 0.25, 0.25, 0.25], ["Ag", "4e", 0, 0.25, 0.576], ["Pu", "4a", 0, 0, 0], ["O", "8h", 0, 0.0285, 0.2317], ["O", "8i", 0.1969, 0.25, 0.0011]], "relaxed_in": "r²SCAN", "starting_structure": "a calculated one from the Alexandria database"}, "values": {"magnetic_order": "antiferromagnetic", "kind_of_order_is_decided_in_this_method": false, "net_moment_μB_per_formula_unit": 0.0, "site_moments_μB": {"Pu": [1.85, -1.85], "O1": [0.11, -0.11], "O2": [0.06, -0.06]}, "with_spin_orbit": {"sizes_of_spin_moments_μB": {"Pu": 1.74}}, "without_it_on_the_same_k_points": {"sizes_of_spin_moments_μB": {"Pu": 1.85}}, "list_of_orders_from_another_structure_or_filling": [{"order": "the ground state's order (spins opposed in none of the Pu–Pu pairs at 3.49 Å and half at 5.24 Å)", "energy_meV_per_magnetic_atom": -62}, {"order": "spins opposed in all of the Pu–Pu pairs at 3.49 Å and half at 5.24 Å", "energy_meV_per_magnetic_atom": -29}, {"order": "spins opposed in all of the Pu–Pu pairs at 3.49 Å and none at 5.24 Å", "energy_meV_per_magnetic_atom": -25}, {"order": "spins opposed in all of the Pu–Pu pairs at 3.49 Å and all at 5.24 Å", "energy_meV_per_magnetic_atom": -24}, {"order": "parallel spins", "energy_meV_per_magnetic_atom": 0}]}, "ground_state": {"method": "r²SCAN", "program": "dft", "energy_above_hull_meV_per_atom": 34}, "notes_on_the_results": {"notes": ["By their coarse meshes of k-points, the list's energies can be several meV off.", "The magnetic order is undecided, since the lowest states are too close to rank with confidence. One of them has a net moment of 2.0 μB per formula unit, and the values are for another. Spins are parallel out to 3.51 Å, and opposed in half of the Pu–Pu pairs at 5.24 Å and in half at 6.30 Å. The spins form alternating (101) layers, 5.2 Å apart.", "This is the lowest state found from 13 collinear starts. The list's distances and energies, per Pu, are from rougher runs with fewer k-points, on the structure to which parallel spins first relaxed. With the two compared states relaxed and with the full k-points, this state lies 0.2 meV per Pu below parallel spins. The gap depends on the order: in r²SCAN and on the same k-points, another state, with a net moment of 2.0 μB per formula unit, has a gap that is 0.11 eV narrower. The list leaves out further states, from −12.8 up. In the list, the state at 0 is a metal.", "Parallel spins gain 67 meV per Pu by a distortion that changes the crystal's symmetry, to which an opposed order led, and the comparison allows for that. Much of that gain may come from another filling of the f orbitals, and not from the atoms' moves.", "The list is from before parallel spins gained 67 meV per Pu, so its differences hold much of that gain, and aren't couplings of the spins."]}}